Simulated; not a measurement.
{"formula": "ErCo2Si2", "space_group": "I4/mmm", "property": "electric field gradients and quadrupole couplings", "method": {"name": "r²SCAN", "program": "our DFT code", "known_error": "In our tests on 74 crystals, 83 quadrupole couplings of various elements lay typically 10% from the measured ones, and within 25% four times in five, though small ones can be far off."}, "notes": ["The gradients are for atoms at rest. Vzz is the tensor's principal value of largest size. A coupling is the size of eQVzz/h, for the isotope's tabulated quadrupole moment Q (Stone, IAEA, INDC(NDS)-0833, 2021).", "In our tests on five metals of lanthanides with 4f in the core, each relaxed in both codes, our DFT code's and VASP's gradients at atoms other than the lanthanide and Pt differed by up to a quarter, and small ones and their asymmetries by more.", "Any hyperfine field from the 4f moments of Er is left out.", "The remaining notes are on the crystal's structure and ground state.", "Er is calculated as trivalent, with its 4f electrons held in the core, so their moment and levels are left out. Its PAW file is pslibrary's, regenerated with an added f projector that was set by agreement with VASP."], "caution": "Some of these results are doubtful; see the notes after them.", "values": {"sites": {"Er": {"Vzz_1e21_V_per_m2": null}, "Co": {"Vzz_1e21_V_per_m2": -3.56, "asymmetry": 0.0, "Vzz_axis": "along c", "isotope": "59Co", "quadrupole_coupling_size_MHz": 36.2, "highest_NQR_line_MHz": 7.76}, "Si": {"Vzz_1e21_V_per_m2": 1.84, "asymmetry": 0.0}}}, "structure": {"cell": {"a": 3.828, "c": 9.656}, "sites": [["Er", "2a", 0, 0, 0], ["Co", "4d", 0, 0.5, 0.25], ["Si", "4e", 0, 0, 0.3718]], "relaxed_in": "r²SCAN", "starting_structure": "a measured one from the Crystallography Open Database"}, "ground_state": {"method": "r²SCAN", "program": "our DFT code", "energy_above_hull_meV_per_atom": 0, "magnetic_order_without_4f_moments": "none"}, "notes_on_the_results": {"notes": ["In 10²¹ V/m², Vzz comes out as −5.18 (asymmetry 0.00) at Er. That isn't given as a value, since the 4f electrons are frozen as a round shell, which leaves out their own gradient.", "By Löwdin's projections, Co's d orbitals hold 8.01 electrons, and dxy + dx²−y² − (dxz + dyz)/2 − dz² is −0.14, with z along the axis of Vzz. These counts move charge from anions to cations, so they compare only between sites with like neighbours, and to about 0.03 electron. A positive imbalance makes Vzz more positive, but uneven p orbitals, which aren't counted, often outweigh it.", "At Si, a coarser mesh of k-points may change the gradient by up to a quarter, or by 0.04 × 10²¹ V/m² where it is small."]}, "run_times": {"this_property": ["Our DFT code, r²SCAN single point with electric field gradients, 2 runs (5 atoms): 18 s (3,087 k-points) and 24 s (5,400 k-points) on 4 vCPUs (AMD EPYC).", "Our DFT code, r²SCAN single point (5 atoms, 1,200 k-points): 10 s on 4 vCPUs (AMD EPYC).", "Together these used 3.5 vCPU-minutes."]}}